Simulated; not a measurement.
{"material": "amorphous Zr₀.₈Si₀.₂O₁.₇₁N₀.₁₉ on 4H-SiC", "family": "amorphous insulators on GaN and silicon carbide", "design": {"channel": "4H-SiC", "host": "Zr", "guest": "Si", "share": 0.2, "nitrogen": 0.1}, "what": "one cell of amorphous Zr₀.₈Si₀.₂O₁.₇₁N₀.₁₉", "formula": "Zr28N6O61Si7", "method": "Quenched from the melt with the learned potential PET-MAD, which also gave the vibrations, and relaxed with its cell in r²SCAN (our DFT code). The gap with vibrations is from one snapshot, so its difference from the gap at rest is noisy. A gap is at Γ. It passes over one filled level for every 20 anions, and up to as many empty ones that are spread over fewer than ten atoms. The optical permittivity is from r²SCAN in VASP.", "check_against_measurements": {"summary": "Barriers for holes were compared with 18 photoemission values from three groups, mostly of simple oxides on GaN. A change of insulator within one group's values was 0.63 eV off, against 1.03 eV for predicting no change, but among the metal oxides alone it was hardly better than predicting no change. Barriers for electrons failed the same check (1.6 eV off, no better than no change), and oxynitrides, the interface's own dipole and the other properties are unchecked.", "properties": {"barrier for holes": {"bar": "missed, with an error in a change of 0.63 eV, where 0.5 was allowed and predicting no change gives 1.03", "least_change_taken_as_resolved": "0.65 eV"}}, "failed": {"barrier for electrons": "an error in a change of 1.63 eV, against a bar of 0.50 and 1.60 for predicting no change"}}, "known_limit": "Against 12 measured cases on GaN and SiC, ten of this method's conduction edges were within about 0.8 eV, as often high as low. MgO's was about 3 eV too low, and that of an oxide of Al and Ti 1.5 eV too high. So a change in the barrier for electrons between insulators was no better than predicting none.", "caveats": ["By our own rule, a cell is partly crystallised if its cations' strongest Bragg peak is over half a perfect crystal's. Glassy ones have 0.15 to 0.4 of it, and some lie between.", "The hybrid's gaps of these glasses can miss those of real films by about 2 eV either way. Silica's is 9.9 eV against a measured 8.9 (Afanas'ev and Stesmans, 2000), and MgO's barriers on GaN are 2.3 eV for holes and 0.1 for electrons, against a measured 1.2 and 2.8 (Supardan and colleagues, 2019)."], "quench_ps": 13.8, "partly_crystallised": false, "density_g_cm3": 4.602, "optical_permittivity_zz": 4.226, "gap_ev": {"r2scan": 3.975, "hse06": 4.905, "dielectric_dependent_pbe0": 5.549, "dielectric_dependent_pbe0_with_vibrations": 5.036}, "cations": {"Si": {"anions_around": 4.0, "median_bond_angstrom": 1.643}, "Zr": {"anions_around": 6.179, "median_bond_angstrom": 2.129}}, "largest_force_left_ev_angstrom": 0.045, "structure_from_learned_potential": {"lattice_angstrom": [[11.124, 0.0, 0.0], [0.0, 11.124, 0.0], [0.0, 0.0, 11.124]], "sites_fractional": [["O", 0.3911, 0.0476, 0.2922], ["O", 0.0588, 0.0959, 0.0742], ["Zr", 0.4088, 0.8695, 0.3305], ["O", 0.4316, 0.8177, 0.1577], ["Zr", 0.1549, 0.8211, 0.7239], ["O", 0.2287, 0.7013, 0.5956], ["N", 0.5357, 0.462, 0.8939], ["O", 0.3829, 0.235, 0.7281], ["O", 0.1173, 0.5343, 0.9176], ["Zr", 0.0518, 0.7136, 0.9464], ["Si", 0.6548, 0.4043, 0.8193], ["Zr", 0.9659, 0.9982, 0.474], ["O", 0.2503, 0.7123, 0.8638], ["O", 0.8652, 0.1142, 0.5756], ["Si", 0.823, 0.0656, 0.7025], ["O", 0.1671, 0.3282, 0.3781], ["O", 0.3832, 0.0253, 0.0214], ["Zr", 0.1178, 0.3626, 0.8051], ["Zr", 0.9664, 0.7063, 0.2192], ["O", 0.7847, 0.7969, 0.2011], ["O", 0.6719, 0.6415, 0.3472], ["O", 0.9619, 0.2837, 0.2003], ["O", 0.9016, 0.7054, 0.0349], ["O", 0.0391, 0.0759, 0.3178], ["Zr", 0.8475, 0.7748, 0.6828], ["O", 0.6798, 0.0237, 0.7274], ["Zr", 0.1341, 0.7644, 0.4301], ["Zr", 0.5087, 0.5031, 0.0868], ["O", 0.0026, 0.7138, 0.7717], ["O", 0.4439, 0.3319, 0.0836], ["O", 0.0528, 0.8584, 0.5779], ["O", 0.4371, 0.7849, 0.5177], ["N", 0.0898, 0.6029, 0.3322], ["O", 0.3215, 0.1889, 0.498], ["Zr", 0.8395, 0.4705, 0.5962], ["Si", 0.6496, 0.0589, 0.3434], ["O", 0.1197, 0.088, 0.5307], ["Si", 0.7245, 0.5506, 0.2409], ["Zr", 0.1335, 0.2763, 0.0919], ["Zr", 0.2219, 0.1073, 0.3626], ["Zr", 0.4168, 0.3157, 0.8863], ["O", 0.7099, 0.519, 0.7464], ["Zr", 0.2805, 0.3712, 0.5015], ["N", 0.596, 0.9167, 0.3813], ["O", 0.8686, 0.5414, 0.2489], ["Zr", 0.7191, 0.7613, 0.0294], ["Zr", 0.4431, 0.8637, 0.9843], ["Zr", 0.2425, 0.1221, 0.6625], ["Zr", 0.4388, 0.1488, 0.1385], ["O", 0.1478, 0.4409, 0.1645], ["O", 0.6213, 0.9224, 0.9962], ["O", 0.6762, 0.4573, 0.5141], ["O", 0.4945, 0.8426, 0.7928], ["O", 0.7515, 0.7471, 0.8516], ["O", 0.9292, 0.394, 0.4641], ["O", 0.5458, 0.6954, 0.9742], ["O", 0.084, 0.8921, 0.9021], ["O", 0.6275, 0.1488, 0.456], ["N", 0.8427, 0.1585, 0.8222], ["O", 0.6165, 0.2969, 0.7262], ["O", 0.2914, 0.7214, 0.3338], ["O", 0.4198, 0.5339, 0.2454], ["Zr", 0.0027, 0.0587, 0.9032], ["Si", 0.3702, 0.6659, 0.5747], ["O", 0.454, 0.045, 0.6104], ["Zr", 0.5444, 0.4926, 0.409], ["O", 0.466, 0.344, 0.4714], ["O", 0.4411, 0.6256, 0.6925], ["O", 0.1816, 0.3311, 0.6395], ["O", 0.1286, 0.7158, 0.1177], ["O", 0.605, 0.1166, 0.2149], ["O", 0.2321, 0.9246, 0.3945], ["O", 0.1111, 0.1561, 0.7922], ["O", 0.9944, 0.2912, 0.9482], ["O", 0.8808, 0.6386, 0.5698], ["O", 0.6618, 0.7482, 0.6415], ["O", 0.5471, 0.1798, 0.951], ["O", 0.757, 0.3558, 0.9146], ["O", 0.6839, 0.5905, 0.1063], ["O", 0.3698, 0.5468, 0.4886], ["Zr", 0.686, 0.0802, 0.9218], ["Zr", 0.2447, 0.5967, 0.2081], ["O", 0.2391, 0.291, 0.9463], ["O", 0.3337, 0.5661, 0.0282], ["O", 0.2977, 0.4633, 0.8082], ["N", 0.9401, 0.3894, 0.7428], ["Zr", 0.5496, 0.8977, 0.6335], ["O", 0.8324, 0.054, 0.0337], ["Zr", 0.9145, 0.1123, 0.1913], ["Zr", 0.5853, 0.6576, 0.7934], ["Zr", 0.5225, 0.2098, 0.5868], ["Si", 0.2612, 0.5693, 0.9], ["N", 0.9726, 0.8293, 0.3516], ["O", 0.259, 0.9586, 0.7276], ["O", 0.9035, 0.952, 0.756], ["O", 0.7996, 0.0349, 0.3272], ["Si", 0.8807, 0.3048, 0.8523], ["O", 0.2588, 0.195, 0.1939], ["O", 0.8156, 0.8875, 0.5357], ["Zr", 0.0172, 0.4268, 0.3192], ["Zr", 0.7496, 0.8151, 0.3797], ["O", 0.6353, 0.4351, 0.2531]]}, "structure_after_r2scan": {"lattice_angstrom": [[11.032, -0.106, -0.07], [-0.106, 11.109, -0.067], [-0.07, -0.067, 11.221]], "sites_fractional": [["O", 0.3892, 0.0483, 0.2888], ["O", 0.0602, 0.0988, 0.0741], ["Zr", 0.4066, 0.8702, 0.3283], ["O", 0.4129, 0.8077, 0.1573], ["Zr", 0.1553, 0.8229, 0.7253], ["O", 0.2293, 0.7018, 0.5983], ["N", 0.5375, 0.4606, 0.8896], ["O", 0.3855, 0.2338, 0.726], ["O", 0.1161, 0.5399, 0.9179], ["Zr", 0.0531, 0.7186, 0.9487], ["Si", 0.6574, 0.4038, 0.8161], ["Zr", 0.9631, 0.9991, 0.473], ["O", 0.2585, 0.7184, 0.8729], ["O", 0.8619, 0.1084, 0.5808], ["Si", 0.8222, 0.0622, 0.7079], ["O", 0.1657, 0.3269, 0.3786], ["O", 0.3805, 0.017, 0.025], ["Zr", 0.1176, 0.3641, 0.8047], ["Zr", 0.9676, 0.7091, 0.2189], ["O", 0.7868, 0.7991, 0.1999], ["O", 0.6769, 0.6409, 0.3459], ["O", 0.9627, 0.2833, 0.1989], ["O", 0.9032, 0.7126, 0.0357], ["O", 0.0395, 0.073, 0.3152], ["Zr", 0.8461, 0.7729, 0.6834], ["O", 0.6804, 0.0139, 0.7359], ["Zr", 0.1337, 0.7665, 0.4343], ["Zr", 0.5084, 0.5045, 0.0852], ["O", 0.0038, 0.7165, 0.7747], ["O", 0.447, 0.3315, 0.0807], ["O", 0.0537, 0.8608, 0.5808], ["O", 0.4393, 0.7847, 0.5183], ["N", 0.0898, 0.6066, 0.3308], ["O", 0.3219, 0.1887, 0.5009], ["Zr", 0.8397, 0.4658, 0.596], ["Si", 0.6496, 0.0618, 0.3386], ["O", 0.1175, 0.0899, 0.5278], ["Si", 0.7259, 0.5499, 0.239], ["Zr", 0.1358, 0.2801, 0.0923], ["Zr", 0.2224, 0.1084, 0.3604], ["Zr", 0.4166, 0.313, 0.8854], ["O", 0.7115, 0.5201, 0.7448], ["Zr", 0.2791, 0.3713, 0.5028], ["N", 0.595, 0.9186, 0.3694], ["O", 0.8704, 0.5398, 0.2434], ["Zr", 0.7175, 0.7644, 0.0305], ["Zr", 0.4293, 0.8533, 0.9845], ["Zr", 0.2374, 0.1259, 0.6624], ["Zr", 0.4382, 0.1475, 0.1363], ["O", 0.1523, 0.4434, 0.1686], ["O", 0.614, 0.9188, 0.9996], ["O", 0.6749, 0.4567, 0.5114], ["O", 0.4871, 0.8401, 0.7993], ["O", 0.7503, 0.7464, 0.8552], ["O", 0.9315, 0.3979, 0.4622], ["O", 0.5423, 0.6922, 0.9757], ["O", 0.0906, 0.8958, 0.9025], ["O", 0.6288, 0.1555, 0.4478], ["N", 0.842, 0.1559, 0.8269], ["O", 0.6244, 0.2956, 0.7201], ["O", 0.2924, 0.7202, 0.344], ["O", 0.4241, 0.5387, 0.2443], ["Zr", 0.0034, 0.0588, 0.9047], ["Si", 0.3703, 0.6658, 0.5728], ["O", 0.4667, 0.0447, 0.6023], ["Zr", 0.5436, 0.4912, 0.4041], ["O", 0.4631, 0.3443, 0.4641], ["O", 0.4414, 0.6253, 0.69], ["O", 0.1811, 0.3306, 0.6408], ["O", 0.1305, 0.7196, 0.12], ["O", 0.6075, 0.1184, 0.21], ["O", 0.2321, 0.9261, 0.3951], ["O", 0.1096, 0.1568, 0.7922], ["O", 0.9965, 0.2944, 0.9482], ["O", 0.8836, 0.6346, 0.5767], ["O", 0.6594, 0.7489, 0.6476], ["O", 0.543, 0.1752, 0.9478], ["O", 0.7591, 0.359, 0.9136], ["O", 0.6836, 0.5929, 0.1074], ["O", 0.3684, 0.5458, 0.487], ["Zr", 0.6814, 0.0732, 0.9241], ["Zr", 0.2483, 0.6035, 0.2098], ["O", 0.2395, 0.2922, 0.9463], ["O", 0.3335, 0.5651, 0.0307], ["O", 0.2964, 0.4665, 0.811], ["N", 0.9396, 0.3852, 0.7423], ["Zr", 0.5431, 0.8934, 0.6447], ["O", 0.8333, 0.0451, 0.0333], ["Zr", 0.9152, 0.1107, 0.1898], ["Zr", 0.585, 0.6528, 0.7966], ["Zr", 0.5246, 0.2119, 0.5791], ["Si", 0.2617, 0.5726, 0.9031], ["N", 0.9721, 0.8302, 0.3545], ["O", 0.2617, 0.9624, 0.7235], ["O", 0.9053, 0.9501, 0.758], ["O", 0.8006, 0.0363, 0.328], ["Si", 0.8804, 0.3039, 0.8536], ["O", 0.2606, 0.1981, 0.1937], ["O", 0.8153, 0.8813, 0.5343], ["Zr", 0.0178, 0.4291, 0.3171], ["Zr", 0.7474, 0.8178, 0.3752], ["O", 0.6359, 0.4334, 0.2508]]}, "run_times": ["r²SCAN and HSE06 on the channel's crystal in our DFT code (8 atoms): 8 s on 16 vCPUs (Intel Xeon).", "melt, quench and vibrations of the glass with PET-MAD, 6 runs (102 atoms): 1,343 to 1,429 s each on 4 vCPUs (AMD EPYC).", "r²SCAN relaxation of the glass in our DFT code, 6 runs (102 atoms): 193 to 798 s each on 16 vCPUs (AMD EPYC, Intel Xeon).", "levels of the glass in our DFT code, once with HSE06 and twice with dielectric-dependent PBE0, 6 runs (102 atoms): 221 to 523 s each on 16 vCPUs (AMD EPYC, Intel Xeon).", "melt and quench of the insulator on the channel with PET-MAD, 10 runs (281 atoms): 931 to 1,054 s each on 16 vCPUs (AMD EPYC, Intel Xeon).", "r²SCAN relaxation of the stack in our DFT code, 10 runs (377 atoms): 190 to 599 s each on 16 vCPUs (Intel Xeon)."]}